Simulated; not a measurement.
{"formula": "Mg2PBr", "space_group": "R-3m", "property": "refractive index and optical absorption", "method": {"name": "r²SCAN by independent particles, moved to HSE06's gap, without excitons, local fields, phonons or spin–orbit coupling", "program": "dft", "known_error": "In our tests on 54 crystals with direct gaps over 1.2 eV, it missed the refractive index measured below the gap by 3% on average, while Abbe numbers were about a quarter too high, and absorption near the edge was often only half the measured."}, "notes": ["The onsets share the error of HSE06's gap. In our tests on 150 semiconductors to which it gave 1 to 4 eV, HSE06 missed the measured gap by 0.3 eV on average, and was up to about 1 eV too narrow in ionic ones.", "The remaining notes are on the crystal's structure and ground state.", "The gap in r²SCAN is typically 20 to 30% too narrow, by our tests."], "values": {"refractive_index_at_long_wavelengths": 2.41, "electronic_permittivity": 5.79, "refractive_index_at_589_nm": 2.58, "refractive_index_at_589_nm_by_polarisation": {"across c": 2.61, "along c": 2.51}, "birefringence_at_long_wavelengths": 0.059, "birefringence_at_589_nm": 0.097, "abbe_number": null, "onset_of_direct_absorption_at_1_per_μm_eV": 2.73, "onset_above_band_gap_eV": 0.88, "onset_of_direct_absorption_at_10_per_μm_eV": 3.65, "direct_absorption_at_589_nm_per_μm": 0, "efficiency_of_an_ideal_solar_cell_0.5_μm_thick_by_direct_absorption_percent": 7.3}, "structure": {"cell": {"a": 3.916, "c": 19.484}, "sites": [["Mg", "6c", 0, 0, 0.272], ["P", "3a", 0, 0, 0], ["Br", "3b", 0, 0, 0.5]], "relaxed_in": "r²SCAN", "starting_structure": "a calculated one from the Alexandria database"}, "ground_state": {"method": "r²SCAN", "program": "dft", "energy_above_hull_meV_per_atom": 81, "magnetic_order": "none"}, "notes_on_the_results": {"notes": ["Every transition is moved up by 0.17 eV, which makes the least direct gap 2.25 eV, as in HSE06. The band gap in HSE06 is 1.86 eV, and without phonons nothing is absorbed between the two.", "The transition across r²SCAN's least direct gap, at Γ, is allowed: its Kane energy 2|p|²/m is 1.07 eV, as a mean over polarisations (1.6 across c and 0.00 along c). That is summed over the 2 transitions within about 0.03 eV of the lowest.", "Direct absorption that is under 1 per μm, but can still matter in a thick piece, begins at the least direct gap of 2.25 eV.", "Some polarisation reaches 1 per μm at 2.72 eV, and at 2.94 eV all of them do, a spread of 0.23 eV. By axis, it is first reached at 2.72 eV across c and 2.94 eV along c.", "Up to 9 eV, the mean ε₂, smoothed by 0.1 eV, has a peak of 12 at 5.0 eV.", "The mean index rises by 0.1523 from 656 to 486 nm, for an Abbe number of 10.4, which doesn't count, since the crystal absorbs at or near those wavelengths.", "Sunlight (AM1.5G) offers 18.1 mA/cm² above the band gap of 1.86 eV, of which a film 500 nm thick on a mirror, with no reflection at its front, absorbs 5.2 by direct transitions. With only the radiative loss of a perfect absorber with that gap, a film's efficiency would be 7.3%. With so indirect a gap a real film also absorbs with a phonon's help, as silicon does, and could be far more efficient."]}, "run_times": {"this_property": ["HSE06 single point with band energies (4 atoms, 108 k-points, bands at 1 k-point): 8 s on 16 vCPUs (Intel Xeon).", "r²SCAN single point with independent-particle optics (4 atoms, 196 k-points, 34 bands, k·p interpolation between the k-points): 14 s on 4 vCPUs (Intel Xeon).", "r²SCAN single point with independent-particle optics (4 atoms, 196 k-points, 1 k-point for the optics, 8 empty bands): 4 s on 4 vCPUs (Intel Xeon).", "Together these used 3.3 vCPU-minutes."]}}